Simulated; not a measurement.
{"step": "NH3* → NH2* + H*", "covered_by": "tmm*, 3 in the cell, or 2.2 a nm²", "abbreviations": {"tmm": "trimethylenemethane, C4H6"}, "face": "Ru(10-15)", "about": "Part of a network of reactions for the thermal atomic layer deposition of Ru on itself. The slab was cut from the crystal at rev-vdW-DF2's lattice (a = 2.711, c = 4.276 Å), and is 7.2 Å thick, with its lowest 50% of atoms held. It has narrow (0001) terraces, between steps of both close-packed sorts. In rev-vdW-DF2's tests of this slab with Cl, CO and an adatom, a finer k-mesh than the energies' moved an energy of adsorption by up to 0.01 eV (0.6%), a wider cell (where the site was the same) by 0.01 eV (0.6%), and more held layers by 0.13 eV (7.0%), where the percentages are of those energies' mean size.", "method": "Plane-wave PAW DFT in our DFT code. rev-vdW-DF2 made the structures and vibrations, from starts that learned potentials proposed, and r²SCAN+rVV10, optB88-vdW and RPBE are single points on those structures. optB88-vdW is close kin to rev-vdW-DF2, so their agreement shows little. RPBE has no dispersion, so it binds large fragments too weakly, to the slab and to each other. A star marks what is adsorbed. Energies are electronic, with no zero-point energy unless they say so. PET-MAD ran with D3 dispersion. The slab is Ru80, with its lowest 40 atoms held, in a cell of 1.35 nm² by 22.5 Å, with a dipole correction. Its k-mesh is 2×2 shifted for structures and 3×3 for energies, which are extrapolated from a Gaussian smearing of 0.2 eV. Each energy had a search for lower electronic states. rev-vdW-DF2's also tested for a magnet, and the other methods have spin only where it found one. In a bond or a structure the slab's atoms are marked (s) and the layer's (l), and z is from the slab's highest atom under the layer alone. Atoms count as bonded within 1.22 times the sum of their covalent radii plus 0.1 Å, and hollows of different stacking aren't told apart. Wavenumbers are with the slab held still, so by the reduced mass the stretch of a bond to one of its atoms is too low, by up to about half where that atom is much the lighter. The layer is held still too, so the stretch of a heavy atom's bond to one of its light atoms can be several times too low. The layer's copies are spectators, and whatever the equation names is added to them. Every structure has that same count, which stay whole on the slab but are arranged anew, and its energy is taken against the layer alone, as its own search arranged it, which needn't be the lowest way. What is added can squeeze the spectators into the rest of a small cell, which can cost more than on a wide face at this coverage. Only a metal atom that is added, bare or in a complex, may bond to spectators, and not if one of its ligands is their like. Any other bond to one counts as another species, and so as another step. Whether such a layer would form, or last at a process's temperature, isn't tested here. Each reactant and product is at its lowest found, in a cell of its own with the whole layer.", "the_layer_alone_in_rev-vdW-DF2": {"copies_by_their_bonds": {"C to 1 Ru (×4)": 2, "C to 1 Ru (×3)": 1}}, "search": "The learned potential PET-MAD began 18 scans and 40 guesses with the bonds half made, tried tops in 112 further arrangements of the spectators, and refined the lowest. DFT tried 3 of its lowest paths, and a lower one may exist. Moves between sites, of the spectators too, are taken to be faster than the step.", "known_errors": ["Against 15 barriers of small molecules on Ru, Rh, Ir and NiAl, derived from measurements (three are those of functionals that match molecular beams, one of them RPBE), the mean absolute error was 0.41 eV (46% of the mean size) in rev-vdW-DF2, 0.50 (55%) in r²SCAN+rVV10, 0.35 (39%) in optB88-vdW and 0.16 (18%) in RPBE. On average rev-vdW-DF2 put the 7 from the gas 0.56 eV (77%) too low, the 5 splittings on the surface 0.29 eV (31%) too low and the 3 recombinations 0.28 eV (22%) too high. In rev-vdW-DF2, 29 differences between them of over 0.2 eV (0.87 on average) were 58% off, and 86% had the right sign. So rev-vdW-DF2 missed our pass mark (0.2 eV and 25%, with differences under 50% off and 85% right in sign). RPBE met it. Trends between faces are barely tested. No measured case had a halogen, a precursor or a large ligand, or was on Mo or a silicide.", "That check is of clean faces. Among spectators only two values were checked, water's binding among O on Ru and CO's barrier to burning among O on Rh (with 0.44 of a layer, against the measured 0.5), and the mean absolute error was 0.18 eV (20% of the mean size) in rev-vdW-DF2, 0.33 (37%) in r²SCAN+rVV10, 0.18 (21%) in optB88-vdW and 0.27 (30%) in RPBE. These are too few for a pass.", "A lower arrangement may exist. A fragment that is no step's reactant has seldom had such a start.", "Of 161 random states and tops on covered faces, a search twice as long from another seed found one lower by over 0.1 eV for 29 (18%), by 1.12 eV at most, and only a higher one for 25. It found one for 1 of the 2 that had none.", "In 14 random cases with no spin in the narrower cells, VASP's r²SCAN+rVV10 gave the saddles' heights over their two ends within 0.008 eV of this program's on average (1.0% of their mean size), and 0.04 eV at worst."], "outcome": "The top is a saddle that was converged on DFT's forces, with a negative curvature along its mode. DFT relaxations from its two sides gave the structures before and after it. Those could stop at 0.05 eV/Å, so either may be a shelf and no true minimum.", "top_above_the_reactants_eV": {"covered": {"rev-vdW-DF2": 0.92, "r²SCAN+rVV10": 0.96, "optB88-vdW": 0.91, "RPBE": 0.63, "range": "0.33 eV, 39% of their mean size (0.05 eV without RPBE)"}, "clean": {"rev-vdW-DF2": 0.84, "r²SCAN+rVV10": 0.86, "optB88-vdW": 0.89, "RPBE": 0.94}}, "top_above_the_free_molecule_eV": {"covered": {"rev-vdW-DF2": -0.14, "r²SCAN+rVV10": -0.2, "optB88-vdW": -0.16, "RPBE": 0.14, "range": "0.34 eV, 212% of their mean size (0.06 eV without RPBE)", "signs": "differ, but only by RPBE's"}, "clean": {"rev-vdW-DF2": -0.5, "r²SCAN+rVV10": -0.62, "optB88-vdW": -0.45, "RPBE": 0.09}}, "top_above_the_products_eV": {"covered": {"rev-vdW-DF2": 1.73, "r²SCAN+rVV10": 1.8, "optB88-vdW": 1.71, "RPBE": 1.64, "range": "0.16 eV, 9% of their mean size (0.09 eV without RPBE)"}, "clean": {"rev-vdW-DF2": 1.42, "r²SCAN+rVV10": 1.5, "optB88-vdW": 1.45, "RPBE": 1.45}}, "reaction_energy_eV": {"covered": {"rev-vdW-DF2": -0.81, "r²SCAN+rVV10": -0.84, "optB88-vdW": -0.81, "RPBE": -1.01, "range": "0.20 eV, 23% of their mean size (0.03 eV without RPBE)", "signs": "agree"}, "clean": {"rev-vdW-DF2": -0.58, "r²SCAN+rVV10": -0.64, "optB88-vdW": -0.56, "RPBE": -0.51}}, "rise_of_the_top_from_the_clean_face_eV": {"rev-vdW-DF2": 0.36, "r²SCAN+rVV10": 0.41, "optB88-vdW": 0.28, "RPBE": 0.05, "range": "0.36 eV, 131% of their mean size (0.13 eV without RPBE)", "signs": "agree"}, "rates": {"about": "By transition-state theory, at kT/h over the highest in free energy of the top and the two sides, with no tunnelling, diffusion or count of equivalent paths. Where two fragments meet, a constant is per site, and is to be multiplied by both coverages. The adsorbate's atoms vibrate harmonically on a rigid slab, with imaginary modes and those under 50 cm⁻¹ raised to that, which understates the entropy of what is loosely bound. They leave out the layer's own vibrations and the entropy of its arrangements.", "°C": [200, 300, 400], "forward": {"rev-vdW-DF2_zero_point_change_to_the_top_eV": -0.18, "rev-vdW-DF2_prefactor_over_the_top_at_300_°C_per_s": "3.8e+12", "log10_rate_constant_per_s": {"rev-vdW-DF2": [4.7, 6.1, 7.1], "r²SCAN+rVV10": [4.2, 5.7, 6.8], "optB88-vdW": [4.8, 6.2, 7.2], "RPBE": [7.7, 8.6, 9.3], "range": [3.5, 2.9, 2.5], "range_without_RPBE": [0.6, 0.5, 0.4]}}, "backward": {"rev-vdW-DF2_zero_point_change_to_the_top_eV": -0.03, "rev-vdW-DF2_prefactor_over_the_top_at_300_°C_per_s": "1.4e+13", "log10_rate_constant_per_s": {"rev-vdW-DF2": [-5.0, -1.8, 0.4], "r²SCAN+rVV10": [-5.8, -2.5, -0.1], "optB88-vdW": [-4.9, -1.7, 0.5], "RPBE": [-4.1, -1.1, 1.1], "range": [1.7, 1.4, 1.2], "range_without_RPBE": [0.9, 0.8, 0.6]}}, "from_the_gas": {"about": "Of an ideal gas that is trapped at every collision, and then either leaves or takes this step, on 15 sites a nm². It assumes a free way to where the path begins, which may be a ready hole in the layer, so the real chance may be orders of magnitude lower.", "collisions_per_site_and_s_at_10_Pa": [20000.0, 18000.0, 16000.0], "log10_chance_per_collision_if_the_way_in_is_free": {"rev-vdW-DF2": [-0.7, -1.0, -1.2], "r²SCAN+rVV10": [-0.3, -0.5, -0.8], "optB88-vdW": [-0.5, -0.8, -1.0], "RPBE": [-3.6, -3.4, -3.3], "range": [3.3, 2.9, 2.5], "range_without_RPBE": [0.4, 0.5, 0.4]}}}, "in_rev-vdW-DF2": {"apart": {"NH3*": "N to 1 Ru", "H*": "H to 2 Ru", "NH2*": "N to 2 Ru"}, "along_the_path": {"before": {"eV_against_the_top_on_the_structures_mesh": -0.83, "parting_N1–H3_Å": 1.02, "bonded": "N to 1 Ru"}, "top": {"eV_against_the_top_on_the_structures_mesh": 0.0, "parting_N1–H3_Å": 1.44, "bonded": "N to 2 Ru; H to 1 Ru"}, "after": {"eV_against_the_top_on_the_structures_mesh": -1.34, "parting_N1–H3_Å": 2.68, "bonded": "N to 2 Ru; H to 2 Ru"}}, "at_the_top": {"bonds_to_the_slab_Å": {"N1–Ru(s)": [2.11, 2.35], "H3–Ru(s)": [1.7]}, "own_bonds_Å": {"N1–H2": 1.03, "N1–H4": 1.02}, "bader_charge_e": -0.17, "bader_charges_e": {"N1": -0.99, "H2": 0.37, "H3": 0.07, "H4": 0.38}, "work_function_eV": {"the_layer_alone": 4.23, "with_it": 3.96}, "wavenumbers_cm-1": "1136i 82 207 335 435 568 819 948 1465 1691 3336 3432", "to_the_nearest_spectators_Å": ["H3–H(l) 2.38", "H2–H(l) 2.50", "H3–H(l) 3.90"], "structure_Å": "N1 0.00 0.00 1.57; H2 -0.89 -0.32 1.97; H3 -0.56 1.30 1.31; H4 0.68 0.13 2.33; Ru(s) 0.26 1.57 -0.16; Ru(s) 0.56 -1.08 -0.15; H(l) -1.55 3.36 1.97; H(l) -2.53 -2.14 1.53; H(l) -4.22 2.62 1.63"}}, "doubts": ["The barrier to getting through the layer from the gas has no estimate here, and may be what limits this step."], "run_times": ["a search for a fragment's layers with the learned potential PET-MAD (160 atoms): 4,257 s on 16 vCPUs (AMD EPYC).", "anneals by molecular dynamics, and relaxations with a learned potential, and not DFT (110 atoms): 30 s on one shared H100.", "relaxations with a learned potential, and not DFT (110 atoms): 2 s on one shared H100.", "rev-vdW-DF2 relaxation of a slab in our DFT code, 5 runs (110 atoms): 142 to 461 s each on 16 vCPUs (AMD EPYC, Intel Xeon).", "rev-vdW-DF2 single point on a slab in our DFT code, with a search for lower electronic states, 4 runs (110 to 114 atoms): 73 to 582 s each on 16 vCPUs (AMD EPYC).", "a search for a fragment's poses with the learned potential PET-MAD (84 atoms): 68 s on 16 vCPUs (AMD EPYC).", "a search for a step's saddles with the learned potential PET-MAD, 2 runs (84 to 114 atoms): 1,104 to 2,304 s each on 16 vCPUs (AMD EPYC, Intel Xeon).", "a search for a fragment's poses among spectators with the learned potential PET-MAD (114 atoms): 642 s on 16 vCPUs (Intel Xeon).", "rev-vdW-DF2 search for a saddle and its ends in our DFT code, with the learned potential PET-MAD choosing the steps (114 atoms): 1,572 s on 16 vCPUs (AMD EPYC).", "r²SCAN+rVV10 single point on a slab in our DFT code, with a search for lower electronic states, 2 runs (110 to 114 atoms): 245 to 682 s each on 16 vCPUs (AMD EPYC, Intel Xeon).", "optB88-vdW single point on a slab in our DFT code, with a search for lower electronic states, 2 runs (110 to 114 atoms): 73 to 161 s each on 16 vCPUs (AMD EPYC, Intel Xeon).", "RPBE single point on a slab in our DFT code, with a search for lower electronic states, 2 runs (110 to 114 atoms): 52 to 63 s each on 16 vCPUs (AMD EPYC).", "rev-vdW-DF2 force constants of an adsorbate by finite differences in our DFT code (114 atoms): 521 s on 16 vCPUs (AMD EPYC)."]}